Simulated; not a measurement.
{"formula": "SrCaRh2Ge2", "space_group": "P4mm", "property": "orbital make-up of the electronic states", "method": {"name": "r²SCAN, with Löwdin's projections of the states", "program": "our DFT code", "known_error": "In our tests on 61 crystals, our DFT code and VASP agreed within 0.05 eV on a centre and 1 point on a share nine times in ten, but another choice of orbitals often changes a share by 10 to 60% of itself, and typically moves a centre by 0.1 eV, or by 0.3 for an early metal's d and 0.7 for a metal's p."}, "notes": ["Our DFT code projects the states on free atoms' orbitals, made orthogonal by Löwdin's method, and our own script averages over energy, so counts and shares are approximate.", "A shell's centre is the mean energy of the middle 80% of its filled states, over all its element's atoms, and its marks are the means around their 10% and 90% points. Its count includes its share of the bonds, so a formally empty shell has one too.", "Energies are from the Fermi level, and states are counted down to −12 eV, or −17 for Ge 4s and Ge 4p. A shell may have gaps between its marks, so its centre is a mean and needn't be a level. Weight in a distant band can pull a mark far out, and the centre too.", "Densities of states are of both spins, and are converged to about 5%, except beside narrow peaks and in dips. Those at the Fermi level are averaged over about 0.1 eV, so beside a steep edge they take in its tail.", "The rest of the states lies in shells that aren't named, such as most elements' outer s, or in no orbital, as between the atoms. Most metals' empty p shells aren't projected on, so their neighbours' counts and shares take in part of that weight.", "The empty d shells of Sr and Ca are projected on for the shares, and not for the counts.", "The d shells of Sr and Ca are wide enough to take in part of the neighbours' states, so their weight at the Fermi level can be too high."], "structure": {"cell": {"a": 4.197, "c": 7.43}, "sites": [["Sr", "1a", 0, 0, 0], ["Ca", "1b", 0.5, 0.5, 0.3627], ["Rh", "2c", 0.5, 0, 0.6612], ["Ge", "1a", 0, 0, 0.4775], ["Ge", "1b", 0.5, 0.5, 0.8415]], "relaxed_in": "r²SCAN", "starting_structure": "a calculated one from the Open Quantum Materials Database"}, "values": {"filled_shells": {"Rh 4d": {"electrons_per_atom": 8.5, "centre_eV": -2.96, "lower_mark_eV": -4.8, "upper_mark_eV": -1.5}, "Ge 4s": {"electrons_per_atom": 1.5, "centre_eV": -9.08, "lower_mark_eV": -9.9, "upper_mark_eV": -4.5}, "Ge 4p": {"electrons_per_atom": 3.3, "centre_eV": -3.13, "lower_mark_eV": -4.9, "upper_mark_eV": -0.7}}, "states_at_the_fermi_level_per_eV_per_atom": 0.62, "mean_states_per_eV_per_atom_in_ranges_from_the_fermi_level": {"−1.5 to 0 eV": 0.39, "−0.3 to 0 eV": 0.56, "0 to 0.3 eV": 0.54, "0 to 1.5 eV": 0.66}, "shares_at_the_fermi_level_percent": {"Ge 4p": 23, "Rh 4d": 23, "Sr 4d": 20, "Ca 3d": 15, "Ge 4s": 4, "the rest": 15}, "states_at_the_fermi_level_per_eV_per_atom_of_its_element": {"Sr 4d": 0.73, "Ca 3d": 0.56, "Rh 4d": 0.43, "Ge 4s": 0.077, "Ge 4p": 0.43}}, "ground_state": {"method": "r²SCAN", "program": "our DFT code", "energy_above_hull_meV_per_atom": 26, "magnetic_order": "none"}, "notes_on_the_results": {"notes": ["Within 1.5 eV of the Fermi level the density of states, per eV and atom and averaged over about 0.1 eV, is highest (1.10) at +0.60 eV. It stays above half of that from +0.43 to +1.38 eV. Within 1.5 eV of the Fermi level it is lowest (0.22) at −0.90 eV."]}, "run_times": {"this_property": ["Our DFT code, r²SCAN single point with density of states, 2 runs (6 atoms, 405 k-points, 2,304-point k-mesh for the density of states): 61 to 63 s each on 4 vCPUs (AMD EPYC).", "Of these, the runs added for the analysis of the shells (methods run: r²SCAN) used 4.1 vCPU-minutes.", "Of these, the runs added for the analysis of the Fermi level (methods run: r²SCAN) used 4.2 vCPU-minutes.", "A calculation may also rest on runs that weren't added for it."]}}